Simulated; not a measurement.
{"formula": "SrAm2(PO4)2", "space_group": "R-3m", "property": "band gap", "method": {"name": "HSE06, without phonons or spin–orbit coupling", "program": "our DFT code", "known_error": "We have no test on such magnets, and in our tests on four magnetic dioxides of actinides HSE06 missed the measured gap by 0.3 eV on average."}, "notes": ["The least direct gap is taken within one spin.", "With americium this gap may depend on the code: in our one test, of its diiodide, VASP's was 0.4 eV narrower than our DFT code's.", "HSE06's band edges were sought on its k-mesh, at points where the ground state's bands lie at or near their edges, and where its own levels pointed to a narrower gap. So a place that symmetry doesn't fix is usually taken from those bands, and is only rough.", "Spin–orbit coupling, which is left out, splits a partly filled f shell, and may change this gap markedly.", "Coordinates of k are in the reciprocal axes of the conventional cell.", "The remaining notes are on the crystal's structure and ground state.", "Nearly all the compounds of Am from which the hull is built are copies of like elements' compounds, so a missing competing phase is likelier than usual.", "A partly filled 5f shell has several states in r²SCAN, and a calculation can end in one that is up to 0.1 eV per atom above the lowest, with another gap and another ranking of the magnetic orders. In our tests against measurement, r²SCAN bound trivalent americium too weakly, by about 0.8 eV for each Am atom, and tetravalent by 0.4. So it can make americium divalent where it really isn't.", "The ground state's moments on americium are the spins alone, without the orbital moments that spin–orbit coupling brings. In trivalent americium, the usual kind, the orbital moment cancels the spin, so americium may really have no moment.", "r²SCAN puts the filled 5f levels of americium too high and the empty ones too low, so the real gap may be much wider than r²SCAN's, as it was by 1.5 to 2 eV in our tests of three dioxides.", "r²SCAN can choose the wrong magnetic order, or give one to a crystal that really has none."], "values": {"band_gap_eV": 2.53, "gap_type": "indirect, but nearly direct", "valence_top_at": "near k = (0.2, 0.2, 0)", "conduction_bottom_at": "Γ", "least_direct_gap_eV": 2.55, "least_direct_gap_at": "Γ", "band_gap_with_spin_orbit_eV": null}, "structure": {"cell": {"a": 5.412, "c": 19.908}, "sites": [["Sr", "3a", 0, 0, 0], ["Am", "6c", 0, 0, 0.2038], ["P", "6c", 0, 0, 0.4054], ["O", "6c", 0, 0, 0.3286], ["O", "18h", 0.1553, 0.8447, 0.5679]], "relaxed_in": "r²SCAN", "starting_structure": "a guess, made by putting other elements into another crystal's structure, with its cell estimated from like compounds, by learned potentials and a fit to DFT's volumes"}, "ground_state": {"method": "r²SCAN", "program": "our DFT code", "energy_above_hull_meV_per_atom": 26, "band_gap_eV": 1.24, "band_gap_with_spin_orbit_eV": 0.7, "magnetic_order": "ferromagnetic"}, "notes_on_the_results": {"notes": ["Both edges belong to the majority spin.", "HSE06 with spin–orbit coupling isn't set up here for magnets. The change that the coupling makes in r²SCAN would leave a gap of 1.99 eV, but what it does to this partly filled shell there needn't hold in HSE06."]}, "run_times": {"this_property": ["Our DFT code, HSE06 single point with band energies (13 atoms, 50 k-points, bands at 5 k-points, spin-polarised): 2.2 min on 16 vCPUs (Intel Xeon).", "Our DFT code, PBEsol+U single point (13 atoms, 16 k-points, spin-polarised): 7 s on 4 vCPUs (Intel Xeon).", "Our DFT code, HSE06 single point (13 atoms, 50 k-points, spin-polarised): 1.7 min on 16 vCPUs (Intel Xeon).", "Together these used 62 vCPU-minutes."]}}